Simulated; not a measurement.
{"formula": "RuRh4", "space_group": "I4/m", "property": "optical response and colour of a metal", "method": {"name": "r²SCAN", "program": "dft", "known_error": "In our tests on 21 metals, its reflectance near 633 nm missed the measured one by 4 percentage points in the median, but by 19 to 28 in copper, TiN and AuAl₂, and in an earlier test by 38 in VN."}, "notes": ["The spectrum is that of independent particles, without local fields or spin–orbit coupling. The free electrons' damping isn't calculated, but taken as 0.1 eV. The transitions between bands are smeared by 0.1 eV, and their lifetimes, which would smooth peaks and dips, are left out.", "A reflectance is a flat surface's at normal incidence, and the colour is that of its mirror reflection in daylight. They and ε are means over polarisations. The film is free-standing and has that mean ε, and the sunlight is AM1.5G. The sphere is far smaller than the wavelength, and a value for a range is a mean over photon energy. The dip is the lowest clear local minimum from 390 to 750 nm, and its place is only rough.", "The lowest plasmon is taken as the first energy at which ε₁ rises through zero with an ε₂ under 2, or under 5 if that zero is sharp. The strongest peak of energy loss can lie far higher. Over 8 eV ε₁ often grazes zero, so the plasmon can be many eV wide, and another zero could have counted. Its energy hasn't been tested against measurement."], "structure": {"cell": {"a": 6.003, "c": 3.792}, "sites": [["Ru", "2a", 0, 0, 0], ["Rh", "8h", 0.2018, 0.3977, 0]], "relaxed_in": "r²SCAN", "starting_structure": "a calculated one from the Alexandria database"}, "values": {"unscreened_plasma_energy_of_free_electrons_eV": 8.26, "least_unscreened_plasma_energy_over_polarisations_eV": 8.14, "polarisation_of_plasmon_and_onset": "none, as they are those of the mean ε", "lowest_plasmon_eV": 9.34, "interband_onset_eV": null, "reflectance_percent": {"450 nm": 77, "550 nm": 81, "633 nm": 81, "650 nm": 82}, "permittivity_at_633_nm": {"ε1": -37, "ε2": 37}, "dip_in_reflectance": {"wavelength_nm": 390, "reflectance_percent": 75}, "interband_ε2": {"0.5 eV": 181, "0.75 eV": 90, "1 eV": 66, "1.25 eV": 62, "1.5 eV": 55, "2 eV": 35, "3 eV": 18, "5 eV": 3.9}, "plasmonic_quality_−ε1/ε2_at_633_nm": 1.0, "colour_CIELAB": {"L*": 92, "a*": -1, "b*": 2, "C*": 2}, "sunlight_absorbed_by_an_opaque_piece_percent": 17, "daylight_through_a_10_nm_film_percent": 8, "width_of_hyperbolic_range_eV": 0.0, "absorption_of_a_small_sphere_in_water_um2_per_um3": {"400 to 700 nm": 5.9, "700 to 1350 nm": 1.4}, "mean_interband_ε2_from_800_to_2500_nm": 80}, "ground_state": {"method": "r²SCAN", "program": "dft", "energy_above_hull_meV_per_atom": 19, "magnetic_order": "none"}, "notes_on_the_results": {"notes": ["The free electrons' plasma energy is 8.26 eV (8.1 across c and 8.5 along c). With the transitions between bands, the lowest plasmon lies at 9.34 eV, where the mean ε₁ rises through zero and ε₂, with the free electrons' part, is 1.1.", "The mean ε₂ of the transitions between bands is already over 1 at 0.3 eV, the lowest energy that is looked at, so no onset is given. A clear window, in which it stays under 1 just above the plasmon, is looked for only where the plasmon lies under 5 eV.", "The absorption of a small sphere of it in water has no strong, clear peak between 0.5 and 5 eV, but rises to 71 μm² per μm³ by 5 eV. The sphere's plasmon needs ε₁ near −3.5 and a small ε₂."]}, "run_times": {"this_property": ["r²SCAN single point with independent-particle optics (5 atoms, 864 k-points, 432-point k-mesh for the optics, 91 bands, k·p interpolation between the k-points): 2.5 min on 4 vCPUs (Intel Xeon)."]}}